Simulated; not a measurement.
{"formula": "BeGeP2", "space_group": "I-42d", "property": "surface energy and band edges", "of": {"face": "(1 1 0)", "termination": "P, with BeGe at 0.09 Å beneath it as cut"}, "method": {"name": "r²SCAN on a slab, with HSE06 for the band edges that are marked so", "program": "dft", "known_error": "In our tests on ten faces, ionisation energies were on average 0.4 eV off in HSE06 and 0.8 in r²SCAN, and up to 1.1 and 1.7 too low (MgO), and seven faces' affinities 0.3 and 0.4 eV off on average, and up to 0.9 and 1.2; the surface energy is untested."}, "notes": ["The band edges are the crystal's own, and leave out the face's states in the gap.", "The cut breaks 5.2 Be–P (2.17 Å) and 5.2 Ge–P (2.33 Å) bonds per nm², for the two new faces together.", "The slab is bare and stoichiometric. A learned potential (PET-OMat) chose its cut and starting positions, from which r²SCAN relaxed it, with its middle held. A reconstruction may have been missed.", "The remaining notes are on the crystal's structure and ground state.", "The gap in r²SCAN is typically 20 to 30% too narrow, by our tests."], "values": {"surface_energy_J_per_m2": 1.12, "ionisation_energy_eV": 5.56, "electron_affinity_eV": 4.42, "ionisation_energy_hse06_eV": 5.81, "electron_affinity_hse06_eV": 4.19, "gap_at_face_eV": 0.7, "empty_surface_states_below_conduction_bottom_eV": 0.44, "tensile_surface_stress_averaged_over_directions_N_per_m": 0.6, "outer_atoms_move_out_from_slab_middle_A": {"P": 0.06}}, "structure": {"cell": {"a": 5.185, "c": 10.399}, "sites": [["Be", "4a", 0, 0, 0], ["Ge", "4b", 0, 0, 0.5], ["P", "8d", 0.2245, 0.25, 0.125]], "relaxed_in": "r²SCAN", "starting_structure": "a calculated one from the Materials Project", "slab": {"atoms": 40, "thickness_A": 18.3, "surface_cell": {"a": 6.36, "b": 6.36, "gamma": 109.6}}}, "ground_state": {"method": "r²SCAN", "program": "dft", "energy_above_hull_meV_per_atom": 0, "magnetic_order": "none"}, "run_times": {"this_property": ["The learned potential PET-OMat, first guess at the structure, which DFT may not use (8 atoms): 8 s on 4 vCPUs (AMD EPYC).", "The learned potential PET-OMat, screening and relaxations of candidate slabs, 3 runs (at most 128 atoms): from 69 s (1 face) to 3.4 min (13 faces) on 16 vCPUs, summing to 5.8 min.", "r²SCAN relaxation in a fixed cell, 11 runs (cell with vacuum): from 15 s (24 atoms, 9 k-points, 5 steps) to 1.9 min (40 atoms, 42 k-points, 7 steps) on 16 vCPUs (AMD EPYC), summing to 8.1 min.", "r²SCAN single point, 12 runs: from 8 s (8 atoms, 112 k-points) to 88 s (8 atoms, 1,386 k-points) on 4 vCPUs (AMD EPYC), summing to 5.2 min.", "r²SCAN single point, 24 runs: from 8 s (24 atoms, 16 k-points, cell with vacuum) to 3.5 min (80 atoms, 54 k-points, cell with vacuum) on 16 vCPUs (AMD EPYC), summing to 23 min.", "r²SCAN single point with band energies, 4 runs (cell with vacuum): from 52 s (40 atoms, 25 k-points, bands at 20 k-points) to 1.9 min (80 atoms, 15 k-points, bands at 17 k-points) on 16 vCPUs (AMD EPYC), summing to 5.8 min.", "r²SCAN single point with band energies, 2 runs (8 atoms, bands at 1 k-point): 6 s (75 k-points) and 7 s (147 k-points) on 4 vCPUs (AMD EPYC).", "HSE06 single point with band energies (8 atoms, 147 k-points, bands at 1 k-point): 17 s on 16 vCPUs (AMD EPYC).", "HSE06 single point, 5 runs (cell with vacuum): from 2.4 min (24 atoms, 9 k-points) to 40 min (48 atoms, 8 k-points) on 16 vCPUs (AMD EPYC), summing to 79 min.", "Together these used 33 vCPU-hours.", "These runs were for 7 cuts of its faces together."]}}